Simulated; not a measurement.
{"formula": "Ba2YbTaO6", "space_group": "Fm-3m", "property": "electronic permittivity and Born charges", "method": {"name": "HSE06 perturbation theory, with the ions held, on the structure from r²SCAN, in its magnetic order and averaged over that order's domains", "program": "dft", "known_error": "In our tests of HSE06 on 15 magnetic insulators, beside four in which it gave no value or didn't finish, the electronic permittivity was typically 6% from the measured one, and no crystal's mean error was much over 10%, except in two compounds of Eu, whose values were 20 and 51% too high."}, "notes": ["The indices and the reflectance, at normal incidence, hold well below the gap and above the vibrations, and the polarisability is by Clausius and Mossotti's relation.", "Tensors have x along a and y in the plane of a and b, and a Born tensor is that of the atom at its site's listed position, with a row for each direction of the field.", "The structure's stability wasn't tested in HSE06.", "The values leave out spin–orbit coupling.", "The remaining notes are on the crystal's structure and ground state.", "r²SCAN binds trivalent Yb too weakly, by about 0.6 eV for each Yb atom beyond its usual error, and divalent YbCl₂ by 0.4, in our tests against measurement. It also puts Yb's filled 4f levels too high, which narrows the gap of a compound of divalent Yb or closes it.", "Beside the open 4f shell of trivalent Ce, Eu or Yb, the gap in r²SCAN usually opens at the 4f levels, and was 4 to 8 times too narrow in our tests on five oxides.", "With spin–orbit coupling a gap in r²SCAN is usually too narrow, so it needn't be nearer the real one than the gap without.", "r²SCAN can choose the wrong magnetic order, or give one to a crystal that really has none."], "caution": "Some of these results are doubtful; see the notes after them.", "structure": {"cell": {"a": 8.399}, "sites": [["Ba", "8c", 0.25, 0.25, 0.25], ["Yb", "4a", 0, 0, 0], ["Ta", "4b", 0.5, 0.5, 0.5], ["O", "24e", 0.2626, 0, 0]], "relaxed_in": "r²SCAN", "starting_structure": "a measured one from the Crystallography Open Database"}, "values": {"electronic_permittivity": 4.11, "refractive_index": 2.03, "principal_refractive_indices": [2.027, 2.027, 2.027], "birefringence": 0.0, "reflectance_below_the_gap": 0.115, "electronic_polarisability_Å3_per_formula_unit": 18.0, "electronic_permittivity_tensor": [[4.11, 0, 0], [0, 4.11, 0], [0, 0, 4.11]], "born_charges_e": [{"site": "Ba", "mean": 2.74}, {"site": "Yb", "mean": 4.49}, {"site": "Ta", "mean": 6.6}, {"site": "O", "mean": -2.76, "tensor": [[-4.42, 0, 0], [0, -1.94, 0], [0, 0, -1.94]]}]}, "ground_state": {"method": "r²SCAN", "program": "dft", "energy_above_hull_meV_per_atom": 0, "magnetic_order": "ferromagnetic", "kind_of_order_is_decided_in_this_method": false}, "notes_on_the_results": {"notes": ["Where the gap without exact exchange is narrow or closed, as it is here, HSE06's electronic permittivity can be far off.", "The remaining notes are on the crystal's structure and ground state.", "A distortion to a lower symmetry strains the crystal by up to 0.2%, which is averaged out in the structure that is given."]}, "run_times": {"this_property": ["HSE06 single point (10 atoms, 4×4×4 k-mesh, spin-polarised): 95 s on 16 vCPUs (AMD EPYC).", "HSE06 DFPT permittivity and Born charges with their ground state (10 atoms, 4×4×4 k-mesh, spin-polarised): 3.6 min on 32 vCPUs (AMD EPYC).", "Together these used 2.4 vCPU-hours."]}}